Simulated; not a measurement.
{"step": "Al(C2H5)F2* → AlF2* + C2H5*", "face": "D0₂₃-ZrAl₃(110)", "about": "Part of a network of reactions for the thermal atomic layer deposition of ZrAl3 on itself. The slab was cut from the crystal at rev-vdW-DF2's lattice (a = 4.007, c = 17.296 Å), and is 8.6 Å thick, with its lowest 57% of atoms held and Al outermost. In rev-vdW-DF2 it had the lowest surface energy of 26 endings of 5 low-index faces that aren't polar, each in its smallest cell, at chemical potentials midway between those of the film's equilibria with its two neighbouring solids. In rev-vdW-DF2's tests of this slab with Cl, CO and an adatom, a finer k-mesh than the energies' moved an energy of adsorption by up to 0.03 eV (1.9%), a wider cell (where the site was the same) by 0.01 eV (0.7%), and more held layers by 0.05 eV (3.6%), where the percentages are of those energies' mean size. The film is taken to be this form of the crystal, though it may grow in another, or be amorphous.", "method": "Plane-wave PAW DFT in our DFT code. rev-vdW-DF2 made the structures and vibrations, from starts that learned potentials proposed, and r²SCAN+rVV10, optB88-vdW and RPBE are single points on those structures. optB88-vdW is close kin to rev-vdW-DF2, so their agreement shows little, and RPBE has no dispersion, so it binds large fragments too weakly. A star marks what is adsorbed. Each fragment is alone in its cell on a clean face, where a film that grows is crowded and rough. Energies are electronic, with no zero-point energy unless they say so. The slab is Al66Zr18, with its lowest 48 atoms held, in a cell of 1.47 nm² by 25 Å, with a dipole correction. Its k-mesh is 2×2 shifted for structures and 3×3 shifted for energies, which are extrapolated from a Gaussian smearing of 0.2 eV. Each energy had a search for lower electronic states. rev-vdW-DF2's also tested for a magnet, and the other methods have spin only where it found one. Wavenumbers are with the slab held still, so by the reduced mass the stretch of a bond to one of its atoms is too low, by up to about half where that atom is much the lighter. Reactants and products are each at their lowest found, and apart, from runs that aren't among those timed here. Free molecules and solids were relaxed in rev-vdW-DF2 too, in cells and meshes of their own, and each method has one cutoff for them and the slab. Atoms count as bonded within 1.22 times the sum of their covalent radii plus 0.1 Å, and hollows of different stacking aren't told apart.", "search": "The learned potential PET-MAD began 18 scans and 40 guesses with the bonds half made, and refined the lowest, which it also tried at 24 other places. Another learned potential climbed from 32 copies of the lowest tops. DFT tried 3 of the lowest paths, and a lower one may exist. Moves between sites and conformers are taken to be faster than the step. One calculator jumped between all these structures, which is the likely cause of any warning on its trajectory's energy.", "known_errors": ["Against 15 barriers of small molecules on Ru, Rh, Ir and NiAl, derived from measurements (three are those of functionals that match molecular beams, one of them RPBE), the mean absolute error was 0.41 eV (46% of the mean size) in rev-vdW-DF2, 0.50 (55%) in r²SCAN+rVV10, 0.35 (39%) in optB88-vdW and 0.16 (18%) in RPBE. On average rev-vdW-DF2 put the 7 from the gas 0.56 eV (77%) too low, the 5 splittings on the surface 0.29 eV (31%) too low and the 3 recombinations 0.28 eV (22%) too high. In rev-vdW-DF2, 29 differences between them of over 0.2 eV (0.87 on average) were 58% off, and 86% had the right sign. So rev-vdW-DF2 missed our pass mark (0.2 eV and 25%, with differences under 50% off and 85% right in sign). RPBE met it. Trends between faces are barely tested. No measured case had a halogen, a precursor or a large ligand, or was on Mo or a silicide.", "In all 26 whole reactions that were checked against tabulated enthalpies (of metal halides, carbonyls and RuO₄), all four methods put the way from the gaseous precursor to the film too far uphill, by a mean 1.6 to 1.9 eV a molecule (47% to 57% of the mean size). Their spread doesn't show this error, and how it's shared among the steps is unknown.", "A random 162 steps were searched again on PET-MAD alone, about three times as hard and from another seed. In rev-vdW-DF2 its top was over 0.1 eV lower (about 14% of a typical barrier) in 24, and that much higher in 11. Only 10 of the lower ones were converged saddles that lead to the products, and those were at most 0.5 eV lower.", "As a test of the program alone, VASP made r²SCAN+rVV10 single points on the same structures for 1099 steps of smaller fragments without spin. Its barriers differed from our DFT code's by a mean 0.004 eV (0.6% of their mean size), and by at most 0.03."], "outcome": "The top is a saddle that was converged on DFT's forces, with a negative curvature along its mode. DFT relaxations from its two sides gave the structures before and after it. Those could stop at 0.05 eV/Å, so either may be a shelf and no true minimum.", "top_above_the_reactants_eV": {"rev-vdW-DF2": 0.47, "r²SCAN+rVV10": 0.48, "optB88-vdW": 0.51, "RPBE": 0.49, "range": "0.04 eV, 8% of their mean size (0.04 eV without RPBE)"}, "top_above_the_free_molecule_eV": {"rev-vdW-DF2": -1.6, "r²SCAN+rVV10": -1.85, "optB88-vdW": -1.59, "RPBE": -0.81, "range": "1.04 eV, 71% of their mean size (0.26 eV without RPBE)", "signs": "agree"}, "reaction_energy_eV": {"rev-vdW-DF2": 0.45, "r²SCAN+rVV10": 0.56, "optB88-vdW": 0.48, "RPBE": 0.34, "range": "0.22 eV, 48% of their mean size (0.11 eV without RPBE)", "signs": "agree"}, "rates": {"about": "By transition-state theory, at kT/h over the highest in free energy of the top and the two sides, with no tunnelling, diffusion or count of equivalent paths. Where two fragments meet, a constant is per site, and is to be multiplied by both coverages. The adsorbate's atoms vibrate harmonically on a rigid slab, with imaginary modes and those under 50 cm⁻¹ raised to that, which understates the entropy of what is loosely bound.", "°C": [200, 300, 400], "forward": {"rev-vdW-DF2_zero_point_change_to_the_top_eV": -0.01, "rev-vdW-DF2_prefactor_over_the_top_at_300_°C_per_s": "4.2e+12", "log10_rate_constant_per_s": {"rev-vdW-DF2": [7.7, 8.6, 9.2], "r²SCAN+rVV10": [7.6, 8.5, 9.2], "optB88-vdW": [7.3, 8.3, 8.9], "RPBE": [7.6, 8.5, 9.1], "range": [0.4, 0.3, 0.3], "range_without_RPBE": [0.4, 0.3, 0.3]}}, "backward": {"rev-vdW-DF2_zero_point_change_to_the_top_eV": 0.0, "rev-vdW-DF2_prefactor_over_the_top_at_300_°C_per_s": "5.4e+11", "log10_rate_constant_per_s": {"rev-vdW-DF2": [11.5, 11.5, 11.5], "r²SCAN+rVV10": [12.6, 12.4, 12.3], "optB88-vdW": [11.4, 11.5, 11.5], "RPBE": [10.2, 10.5, 10.6], "range": [2.4, 1.9, 1.7], "range_without_RPBE": [1.2, 0.9, 0.8]}}, "from_the_gas": {"about": "Of an ideal gas that is trapped at every collision, and then either leaves or takes this step, on 15 sites a nm².", "collisions_per_site_and_s_at_10_Pa": [8300.0, 7600.0, 7000.0], "log10_chance_per_collision": {"rev-vdW-DF2": [0.0, 0.0, 0.0], "r²SCAN+rVV10": [0.0, 0.0, 0.0], "optB88-vdW": [0.0, 0.0, 0.0], "RPBE": [0.0, 0.0, -0.1], "range": [0.0, 0.0, 0.1], "range_without_RPBE": [0.0, 0.0, 0.0]}}}, "in_rev-vdW-DF2": {"apart": {"Al(C2H5)F2*": "Al to 3 Al and 1 Zr; F to 1 Al (×2)", "AlF2*": "Al to 4 Al and 1 Zr; F to 1 Al", "C2H5*": "C to 1 Al"}, "along_the_path": {"before": {"eV_against_the_top_on_the_structures_mesh": -0.01, "parting_Al1–C2_Å": 2.29, "bonded": "Al to 2 Al and 1 Zr; C to 1 Al; F to 1 Al"}, "top": {"eV_against_the_top_on_the_structures_mesh": 0.0, "parting_Al1–C2_Å": 2.59, "bonded": "Al to 2 Al and 1 Zr; C to 1 Al; F to 1 Al"}, "after": {"eV_against_the_top_on_the_structures_mesh": -0.02, "parting_Al1–C2_Å": 3.14, "bonded": "Al to 3 Al and 1 Zr; C to 1 Al; F to 1 Al"}}, "at_the_top": {"bonds_to_the_slab_Å": {"Al1–Al(s)": [2.69, 2.75], "Al1–Zr(s)": [2.81], "C2–Al(s)": [2.09], "F9–Al(s)": [1.91]}, "own_bonds_Å": {"C2–C5": 1.53, "Al1–F9": 1.84, "Al1–F10": 1.68}, "bader_charge_e": -1.34, "bader_charges_e": {"Al1": 1.25, "C2": -0.72, "C5": 0.03, "F9": -0.96, "F10": -0.88}, "work_function_eV": {"clean": 4.21, "with_it": 4.42}, "d_band_centre_of_the_bonded_atoms_when_clean_eV": 1.24, "largest_move_of_a_slab_atom_Å": 0.19, "wavenumbers_cm-1": "55i 55 80 93 98 152 168 197 213 227 240 324 400 466 550 779 874 944 986 1164 1192 1361 1402 1411 1443 2866 2900 2921 2953 2984", "structure_Å": "Al1 0.00 0.00 1.34; C2 2.43 -0.09 2.24; H3 1.63 -0.51 2.88; H4 3.25 -0.81 2.42; C5 2.81 1.29 2.78; H6 3.79 1.63 2.38; H7 2.07 2.07 2.51; H8 2.90 1.30 3.88; F9 -0.08 -1.78 1.81; F10 -0.50 0.87 2.68; Zr(s) -0.12 0.12 -1.46; Al(s) 2.40 -0.35 0.17; Al(s) 0.35 -2.41 0.06"}}, "notes": ["No barrier was sought between the gas and its adsorbed state.", "In r²SCAN+rVV10 the top lies below the reactants or the products, so the barrier is only the rise to the higher of those."], "run_times": ["a search for a fragment's poses with the learned potential PET-MAD (94 atoms): 639 s on 16 vCPUs (AMD EPYC).", "a search for a step's saddles with the learned potential PET-MAD (94 atoms): 1,370 s on 16 vCPUs (AMD EPYC).", "rev-vdW-DF2 search for a saddle and its ends in our DFT code, with the learned potential PET-MAD choosing the steps (94 atoms): 733 s on 16 vCPUs (Intel Xeon).", "rev-vdW-DF2 relaxation of a slab in our DFT code (84 atoms): 34 s on 16 vCPUs (Intel Xeon).", "rev-vdW-DF2 single point on a slab in our DFT code, with a search for lower electronic states, 3 runs (84 to 94 atoms): 63 to 272 s each on 16 vCPUs (AMD EPYC, Intel Xeon).", "r²SCAN+rVV10 single point on a slab in our DFT code, with a search for lower electronic states, 2 runs (84 to 94 atoms): 99 to 129 s each on 16 vCPUs (AMD EPYC).", "optB88-vdW single point on a slab in our DFT code, with a search for lower electronic states, 2 runs (84 to 94 atoms): 47 to 56 s each on 16 vCPUs (AMD EPYC).", "RPBE single point on a slab in our DFT code, with a search for lower electronic states, 2 runs (84 to 94 atoms): 30 to 31 s each on 16 vCPUs (AMD EPYC).", "searches for saddles and their ends with a learned potential, and not DFT (94 atoms): 13 s on one shared H100.", "rev-vdW-DF2 force constants of an adsorbate by finite differences in our DFT code, 2 runs (94 atoms): 390 to 499 s each on 16 vCPUs (AMD EPYC)."]}